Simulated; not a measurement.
{"material": "amorphous Ta₀.₇Ca₀.₃O₁.₄₉N₀.₃₇ on GaN", "family": "amorphous insulators on GaN and silicon carbide", "design": {"channel": "GaN", "host": "Ta", "guest": "Ca", "share": 0.3, "nitrogen": 0.2}, "what": "one cell of amorphous Ta₀.₇Ca₀.₃O₁.₄₉N₀.₃₇", "formula": "Ca11Ta25N13O54", "method": "Quenched from the melt with the learned potential PET-MAD, which also gave the vibrations, and relaxed with its cell in r²SCAN (our DFT code). The gap with vibrations is from one snapshot, so its difference from the gap at rest is noisy. A gap is at Γ. It passes over one filled level for every 20 anions, and up to as many empty ones that are spread over fewer than ten atoms. The optical permittivity is from r²SCAN in VASP.", "check_against_measurements": {"summary": "Barriers for holes were compared with 18 photoemission values from three groups, mostly of simple oxides on GaN. A change of insulator within one group's values was 0.63 eV off, against 1.03 eV for predicting no change, but among the metal oxides alone it was hardly better than predicting no change. Barriers for electrons failed the same check (1.6 eV off, no better than no change), and oxynitrides, the interface's own dipole and the other properties are unchecked.", "properties": {"barrier for holes": {"bar": "missed, with an error in a change of 0.63 eV, where 0.5 was allowed and predicting no change gives 1.03", "least_change_taken_as_resolved": "0.65 eV"}}, "failed": {"barrier for electrons": "an error in a change of 1.63 eV, against a bar of 0.50 and 1.60 for predicting no change"}}, "known_limit": "Against 12 measured cases on GaN and SiC, ten of this method's conduction edges were within about 0.8 eV, as often high as low. MgO's was about 3 eV too low, and that of an oxide of Al and Ti 1.5 eV too high. So a change in the barrier for electrons between insulators was no better than predicting none.", "caveats": ["By our own rule, a cell is partly crystallised if its cations' strongest Bragg peak is over half a perfect crystal's. Glassy ones have 0.15 to 0.4 of it, and some lie between.", "The hybrid's gaps of these glasses can miss those of real films by about 2 eV either way. Silica's is 9.9 eV against a measured 8.9 (Afanas'ev and Stesmans, 2000), and MgO's barriers on GaN are 2.3 eV for holes and 0.1 for electrons, against a measured 1.2 and 2.8 (Supardan and colleagues, 2019)."], "quench_ps": 14.1, "partly_crystallised": false, "density_g_cm3": 6.287, "optical_permittivity_zz": 3.968, "gap_ev": {"r2scan": 3.403, "hse06": 4.252, "dielectric_dependent_pbe0": 5.02, "dielectric_dependent_pbe0_with_vibrations": 4.699}, "cations": {"Ca": {"anions_around": 6.273, "median_bond_angstrom": 2.412}, "Ta": {"anions_around": 5.56, "median_bond_angstrom": 1.987}}, "largest_force_left_ev_angstrom": 0.039, "structure_from_learned_potential": {"lattice_angstrom": [[11.662, 0.0, 0.0], [0.0, 11.662, 0.0], [0.0, 0.0, 11.662]], "sites_fractional": [["O", 0.5862, 0.566, 0.2176], ["O", 0.3389, 0.2036, 0.1783], ["O", 0.9464, 0.763, 0.8293], ["Ta", 0.7841, 0.8271, 0.1895], ["N", 0.4173, 0.6128, 0.7407], ["O", 0.8412, 0.8174, 0.6298], ["Ca", 0.3035, 0.1636, 0.5212], ["O", 0.3918, 0.7147, 0.0105], ["O", 0.8576, 0.2198, 0.5366], ["Ta", 0.06, 0.6079, 0.4788], ["O", 0.8174, 0.575, 0.7518], ["N", 0.5715, 0.0913, 0.1876], ["O", 0.9518, 0.8611, 0.4353], ["Ca", 0.8349, 0.4411, 0.5799], ["O", 0.9909, 0.4437, 0.4689], ["Ca", 0.5792, 0.9798, 0.3827], ["O", 0.4315, 0.1166, 0.3787], ["Ca", 0.7737, 0.7272, 0.9161], ["O", 0.5004, 0.3435, 0.846], ["Ca", 0.1574, 0.3159, 0.1226], ["Ta", 0.5378, 0.9625, 0.0499], ["Ta", 0.2792, 0.8509, 0.9751], ["Ta", 0.7348, 0.0542, 0.8497], ["N", 0.8024, 0.6941, 0.2934], ["O", 0.4891, 0.3727, 0.3466], ["Ta", 0.2318, 0.1412, 0.859], ["O", 0.2182, 0.8252, 0.2532], ["N", 0.8867, 0.0631, 0.9319], ["O", 0.6793, 0.3297, 0.6498], ["O", 0.8107, 0.4587, 0.208], ["Ta", 0.3396, 0.4747, 0.3505], ["O", 0.0332, 0.5197, 0.1049], ["Ta", 0.3072, 0.7796, 0.3789], ["O", 0.9909, 0.2435, 0.0179], ["Ta", 0.1135, 0.3424, 0.4234], ["N", 0.6375, 0.8475, 0.1163], ["O", 0.8235, 0.1611, 0.1725], ["Ta", 0.7097, 0.172, 0.5893], ["Ca", 0.2562, 0.0174, 0.2439], ["O", 0.6909, 0.4396, 0.4253], ["Ca", 0.2369, 0.7092, 0.6753], ["Ta", 0.4687, 0.215, 0.2594], ["Ta", 0.6581, 0.4405, 0.263], ["Ta", 0.9918, 0.1813, 0.6339], ["O", 0.7307, 0.9009, 0.8124], ["Ta", 0.0899, 0.9021, 0.5159], ["N", 0.602, 0.316, 0.1634], ["O", 0.1944, 0.9896, 0.921], ["Ta", 0.9167, 0.5828, 0.1886], ["Ta", 0.5624, 0.3891, 0.5285], ["Ta", 0.9121, 0.2347, 0.8787], ["Ta", 0.4989, 0.6496, 0.6061], ["O", 0.4605, 0.2836, 0.6093], ["O", 0.2998, 0.1872, 0.7156], ["O", 0.2075, 0.9873, 0.4462], ["O", 0.7544, 0.9063, 0.3301], ["O", 0.8255, 0.1393, 0.7363], ["N", 0.111, 0.2297, 0.5425], ["O", 0.0229, 0.6249, 0.3048], ["O", 0.2158, 0.2626, 0.9476], ["O", 0.068, 0.1431, 0.7904], ["N", 0.6519, 0.7622, 0.5086], ["N", 0.6721, 0.0074, 0.5695], ["O", 0.0652, 0.2868, 0.2887], ["O", 0.4374, 0.8647, 0.3309], ["O", 0.193, 0.5059, 0.4364], ["Ta", 0.9245, 0.6792, 0.6965], ["N", 0.3491, 0.638, 0.3134], ["O", 0.1585, 0.7699, 0.0202], ["O", 0.86, 0.7002, 0.0848], ["O", 0.515, 0.8805, 0.9139], ["O", 0.8961, 0.9329, 0.1319], ["O", 0.6089, 0.1338, 0.7462], ["O", 0.3841, 0.7412, 0.5381], ["O", 0.3991, 0.1212, 0.888], ["O", 0.6258, 0.2268, 0.465], ["O", 0.0946, 0.0778, 0.146], ["O", 0.2777, 0.4512, 0.2074], ["O", 0.2808, 0.3183, 0.405], ["O", 0.7664, 0.2731, 0.9356], ["O", 0.4453, 0.5126, 0.5018], ["Ca", 0.6495, 0.4609, 0.8112], ["Ta", 0.473, 0.7159, 0.8609], ["O", 0.5562, 0.7812, 0.7151], ["N", 0.0628, 0.6068, 0.6473], ["O", 0.1269, 0.8676, 0.6684], ["N", 0.1564, 0.7463, 0.4751], ["Ta", 0.6792, 0.187, 0.102], ["O", 0.6042, 0.6341, 0.9052], ["Ta", 0.9484, 0.0844, 0.0949], ["Ca", 0.1868, 0.6409, 0.1681], ["Ta", 0.4655, 0.2165, 0.7699], ["Ca", 0.4856, 0.7204, 0.1876], ["N", 0.6317, 0.0837, 0.9749], ["O", 0.9939, 0.0246, 0.6008], ["O", 0.9443, 0.3214, 0.7429], ["O", 0.3762, 0.9409, 0.0899], ["Ca", 0.0236, 0.941, 0.8099], ["O", 0.6143, 0.5225, 0.623], ["O", 0.3158, 0.806, 0.8255], ["Ta", 0.6824, 0.8606, 0.6371], ["Ta", 0.8079, 0.774, 0.4354], ["O", 0.889, 0.642, 0.5113]]}, "structure_after_r2scan": {"lattice_angstrom": [[11.61, -0.04, -0.491], [-0.04, 11.707, 0.17], [-0.491, 0.17, 11.702]], "sites_fractional": [["O", 0.5535, 0.5667, 0.2203], ["O", 0.3417, 0.1973, 0.1815], ["O", 0.9742, 0.7507, 0.8416], ["Ta", 0.7718, 0.8549, 0.1971], ["N", 0.4515, 0.6077, 0.7432], ["O", 0.8543, 0.8213, 0.6368], ["Ca", 0.2965, 0.1559, 0.519], ["O", 0.4259, 0.7176, 0.9988], ["O", 0.8496, 0.195, 0.5287], ["Ta", 0.0611, 0.5942, 0.4863], ["O", 0.8468, 0.5788, 0.7457], ["N", 0.5707, 0.0901, 0.2149], ["O", 0.9488, 0.8646, 0.4286], ["Ca", 0.8408, 0.4475, 0.5894], ["O", 0.983, 0.4374, 0.4618], ["Ca", 0.5638, 0.9691, 0.3937], ["O", 0.4175, 0.1051, 0.3862], ["Ca", 0.8473, 0.6555, 0.9338], ["O", 0.5052, 0.3386, 0.848], ["Ca", 0.1723, 0.2916, 0.1243], ["Ta", 0.531, 0.9759, 0.035], ["Ta", 0.2959, 0.8344, 0.9538], ["Ta", 0.734, 0.061, 0.8597], ["N", 0.7836, 0.7046, 0.3001], ["O", 0.4768, 0.3742, 0.3482], ["Ta", 0.237, 0.1288, 0.8562], ["O", 0.19, 0.8244, 0.2509], ["N", 0.8871, 0.086, 0.9403], ["O", 0.6866, 0.3249, 0.6417], ["O", 0.7859, 0.4764, 0.2077], ["Ta", 0.3281, 0.4746, 0.3463], ["O", 0.9697, 0.5706, 0.0788], ["Ta", 0.288, 0.7742, 0.3771], ["O", 0.9937, 0.2618, 0.0135], ["Ta", 0.1025, 0.3402, 0.4097], ["N", 0.6201, 0.8684, 0.1289], ["O", 0.8294, 0.1934, 0.1836], ["Ta", 0.7052, 0.1675, 0.5872], ["Ca", 0.2662, 0.0048, 0.2347], ["O", 0.6861, 0.4364, 0.4255], ["Ca", 0.255, 0.6898, 0.6726], ["Ta", 0.4684, 0.2107, 0.2785], ["Ta", 0.6405, 0.4466, 0.2642], ["Ta", 0.9953, 0.1746, 0.6237], ["O", 0.749, 0.9113, 0.8168], ["Ta", 0.085, 0.889, 0.5211], ["N", 0.5892, 0.3154, 0.1734], ["O", 0.2011, 0.9715, 0.9023], ["Ta", 0.887, 0.6055, 0.202], ["Ta", 0.5612, 0.3881, 0.5256], ["Ta", 0.9174, 0.2485, 0.862], ["Ta", 0.516, 0.6523, 0.6012], ["O", 0.4618, 0.2836, 0.6097], ["O", 0.2993, 0.186, 0.716], ["O", 0.2074, 0.9721, 0.4654], ["O", 0.7427, 0.9126, 0.3479], ["O", 0.8239, 0.1403, 0.7407], ["N", 0.1027, 0.22, 0.5249], ["O", 0.016, 0.6184, 0.3045], ["O", 0.2251, 0.2395, 0.953], ["O", 0.0738, 0.1386, 0.7851], ["N", 0.6542, 0.7561, 0.5223], ["N", 0.6679, 0.0035, 0.5777], ["O", 0.05, 0.2944, 0.27], ["O", 0.4118, 0.8679, 0.3284], ["O", 0.1892, 0.498, 0.435], ["Ta", 0.9569, 0.6846, 0.6986], ["N", 0.3297, 0.6379, 0.3103], ["O", 0.1875, 0.7415, 0.0018], ["O", 0.84, 0.7412, 0.1027], ["O", 0.5309, 0.8944, 0.9046], ["O", 0.8716, 0.9737, 0.1495], ["O", 0.6086, 0.1353, 0.747], ["O", 0.3885, 0.7344, 0.5339], ["O", 0.4107, 0.108, 0.8898], ["O", 0.6103, 0.2221, 0.4587], ["O", 0.0964, 0.0877, 0.1495], ["O", 0.2546, 0.454, 0.2028], ["O", 0.2696, 0.3144, 0.3989], ["O", 0.7898, 0.3277, 0.884], ["O", 0.447, 0.5147, 0.4986], ["Ca", 0.6487, 0.4613, 0.8089], ["Ta", 0.5071, 0.716, 0.8585], ["O", 0.5647, 0.7888, 0.7145], ["N", 0.0777, 0.5852, 0.6505], ["O", 0.0938, 0.8203, 0.6728], ["N", 0.1534, 0.7368, 0.4785], ["Ta", 0.6707, 0.1845, 0.1347], ["O", 0.6434, 0.6397, 0.9058], ["Ta", 0.946, 0.1175, 0.1031], ["Ca", 0.1565, 0.6405, 0.1627], ["Ta", 0.4667, 0.2145, 0.7709], ["Ca", 0.4743, 0.7346, 0.1934], ["N", 0.6429, 0.1019, 0.9895], ["O", 0.008, 0.0147, 0.6083], ["O", 0.9587, 0.3152, 0.7163], ["O", 0.3761, 0.9327, 0.0771], ["Ca", 0.0112, 0.9383, 0.8017], ["O", 0.6256, 0.5194, 0.618], ["O", 0.3348, 0.7995, 0.8078], ["Ta", 0.696, 0.8616, 0.6512], ["Ta", 0.8004, 0.7777, 0.4413], ["O", 0.9019, 0.65, 0.5159]]}, "run_times": ["r²SCAN and HSE06 on the channel's crystal in our DFT code (4 atoms): 11 s on 16 vCPUs (Intel Xeon).", "melt, quench and vibrations of the glass with PET-MAD, 6 runs (103 atoms): 727 to 2,045 s each on 4 vCPUs (AMD EPYC, Intel Xeon).", "r²SCAN relaxation of the glass in our DFT code, 6 runs (103 atoms): 327 to 917 s each on 16 vCPUs (Intel Xeon).", "levels of the glass in our DFT code, once with HSE06 and twice with dielectric-dependent PBE0, 6 runs (103 atoms): 311 to 1,018 s each on 16 vCPUs (Intel Xeon).", "melt and quench of the insulator on the channel with PET-MAD, 10 runs (282 atoms): 662 to 3,129 s each on 16 vCPUs (AMD EPYC, Intel Xeon).", "r²SCAN relaxation of the stack in our DFT code, 10 runs (372 atoms): 605 to 873 s each on 16 vCPUs (Intel Xeon)."]}